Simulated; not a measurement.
{"formula": "Cu2SnS3", "space_group": "Cmc2_1", "property": "Bader charges", "method": {"name": "r²SCAN, with Bader's analysis of the density", "program": "our DFT code", "known_error": "In our tests on over 100 crystals, our DFT code's and VASP's mean charges of an element differed by 0.01 e in the median, and by about 0.3 e at most, in perchlorates, where our DFT code's match a calculation with all the electrons."}, "notes": ["A Bader charge is not an oxidation state: in a salt it's usually smaller, and in an alloy it also counts how the atoms share the space.", "Our own script averages the atoms' charges, and gives any maximum of the density on a bond between two like atoms of a non-metal or metalloid to those atoms.", "Electrons between the atoms, as in an electride, count as an atom's unless the density has a maximum there.", "The values leave out spin–orbit coupling.", "The remaining notes are on the crystal's structure and ground state.", "r²SCAN puts Cu's and Ag's filled d levels too high, so such a compound's gap is typically 0.6 to 1.1 eV too narrow, and can close."], "values": {"mean_charges_e": {"Cu": 0.54, "Sn": 1.48, "S": -0.86}, "mean_basin_volumes_Å3": {"Cu": 13.9, "Sn": 19.0, "S": 24.4}}, "structure": {"cell": {"a": 11.439, "b": 6.619, "c": 6.339}, "sites": [["Cu", "8b", 0.1693, 0.1645, 0], ["Sn", "4a", 0, 0.3158, 0.4817], ["S", "4a", 0, 0.3175, 0.8789], ["S", "8b", 0.1766, 0.1564, 0.3612]], "relaxed_in": "r²SCAN", "starting_structure": "a calculated one from the Alexandria database"}, "ground_state": {"method": "r²SCAN", "program": "our DFT code", "energy_above_hull_meV_per_atom": 30, "magnetic_order": "none"}, "notes_on_the_results": {"notes": ["The remaining notes are on the crystal's structure and ground state.", "Another structure of this formula, a measured one (COD 7246217) in space group Cc, lies 10 meV per atom below the crystal."]}, "run_times": {"this_property": ["Our DFT code, r²SCAN single point with Bader charges (12 atoms, 384 k-points): 20 s on 16 vCPUs (AMD EPYC)."]}}